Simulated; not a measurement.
{"formula": "Cu2GeS3", "space_group": "Cc", "property": "relaxed structure and ground state", "method": {"name": "vdW-DF3-opt2", "program": "VASP 6.6.1", "in_general": "The crystal is relaxed with density functional theory in VASP, a plane-wave PAW code, using vdW-DF3-opt2, a nonlocal van der Waals functional, with spin. DFT starts from a learned potential's guess (PET-MAD or PET-OMat) where that lies near the starting structure, and from the starting structure too where the guess goes far. A few collinear magnetic orders are tried wherever a moment survives, and the relaxation keeps the starting symmetry unless such an order lowers it. All this is at 0 K, for perfectly ordered crystals, without zero-point energy, spin–orbit coupling or a Hubbard U. VASP gives the energies, forces and stresses, and our own optimiser moves the atoms and the cell, with the stress corrected for the finite cutoff."}, "structure": {"cell": {"a": 6.444, "b": 11.244, "c": 6.482, "beta": 109.07}, "sites": [["Cu", "4a", 0, 0.0841, 0], ["Cu", "4a", 0.0075, 0.2521, 0.4999], ["Ge", "4a", 0.0216, 0.4124, 0.0187], ["S", "4a", 0.3798, 0.0832, 0.1317], ["S", "4a", 0.3828, 0.2485, 0.6281], ["S", "4a", 0.3883, 0.4151, 0.1259]], "relaxed_in": "vdW-DF3-opt2", "starting_structure": "a calculated one from the Materials Project", "before_relaxation": {"space_group": "Cc", "cell": {"a": 6.418, "b": 11.203, "c": 6.44, "beta": 109.07}, "sites": [["Cu", "4a", 0, 0.085, 0], ["Cu", "4a", 0.0053, 0.2519, 0.5002], ["Ge", "4a", 0.0206, 0.4126, 0.0192], ["S", "4a", 0.3801, 0.0823, 0.1335], ["S", "4a", 0.3818, 0.2471, 0.6272], ["S", "4a", 0.3846, 0.4156, 0.1247]]}}, "values": {"volume_Å3_per_atom": 18.5, "density_g_per_cm3": 4.43, "formation_energy_eV_per_atom": -0.369, "band_gap_eV": 0.11, "least_direct_gap_eV": 0.15, "magnetic_order": "none"}, "notes_on_the_results": {"notes": ["Relaxed Cu₂GeS₃: space group Cc, 12 atoms in the primitive cell, 18.50 Å³ per atom, 4.43 g/cm³", "Neighbours: Cu1 has 4 S (2 at 2.28, 1 at 2.29 and 1 at 2.31 Å) [CuS₄ tetrahedron]. Cu2 has 4 S (2 at 2.28, 1 at 2.29 and 1 at 2.30 Å) [CuS₄ tetrahedron]. Ge has 4 S (2 at 2.23, 1 at 2.34 and 1 at 2.37 Å) [GeS₄ tetrahedron, angles 105 to 114°]. S1 has 2 Cu at 2.30 and 2.31 Å and 2 Ge at 2.34 and 2.37 Å. S2 has 1 Ge at 2.23 Å and 3 Cu (2 at 2.28 and 1 at 2.29 Å). S3 has 1 Ge at 2.23 Å and 3 Cu (2 at 2.28 and 1 at 2.29 Å). The shortest Cu–Ge distance is 3.60 Å, Cu–Cu 3.67 Å and Ge–Ge 3.79 Å.", "Formation energy: −0.369 eV per atom, from fcc Cu (space group Fm-3m), Ge (space group Fd-3m) and orthorhombic S₈ (space group Fddd).", "Magnetism: no moments survive from a start with parallel spins.", "Band gap (vdW-DF3-opt2): 0.11 eV, indirect, from a point near k = (0.06, 0.05, −0.01) to Γ. At their nearest, the two edges' k-points lie 0.06 Å⁻¹ apart. The least direct gap is 0.15 eV, at a point near k = (0.02, 0, 0). Here k is in the reciprocal axes of the conventional cell."]}, "run_times": {"this_calculation": ["VASP, vdW-DF3-opt2 single point, 3 runs (12 atoms): from 46 s (3×3×3 k-mesh, spin-polarised, light settings) to 1.9 min (96 k-points) on 16 vCPUs (AMD EPYC), summing to 4.3 min.", "The learned potential PET-OMat, finite-difference Hessian to precondition DFT's relaxation (12 atoms): 8 s on 4 vCPUs (AMD EPYC).", "VASP, vdW-DF3-opt2 relaxation (12 atoms, 36 k-points, 3 steps): 3.3 min on 16 vCPUs (AMD EPYC).", "VASP, vdW-DF3-opt2 single point with band energies (12 atoms, 96 k-points, bands at 241 k-points): 4.8 min on 16 vCPUs (Intel Xeon).", "Together these used 3.3 vCPU-hours."]}}